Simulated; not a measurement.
{"formula": "Sc3RhN", "space_group": "Cmcm", "property": "plasma frequency and Fermi velocity", "method": {"name": "r²SCAN", "program": "The DFT code and BoltzTraP2 26.3.1", "known_error": "In our tests on 28 metals, its plasma frequencies missed the measured ones by 13% in the median and were mostly too high, most of all in the magnets Fe and FeSn, at 1.7 and 2.6 times the measured."}, "notes": ["BoltzTraP2 interpolated the bands from 599 irreducible k-points. The sums over the Fermi surface are at 300 K, without spin–orbit coupling. The plasma frequency is Drude's, unscreened. All electrons are taken to have one mean free path λ, which isn't calculated. Correlations that make electrons heavier are left out.", "These are the figures of the magnetic order that is given, and can change much with that order."], "values": {"plasma_frequency_eV": 1.32, "rms_fermi_velocity_1e5_m_per_s": 1.89, "resistivity_times_mean_free_path_1e-16_ohm_m2": 63.4, "lowest_plasma_frequency_eV": 1.18, "highest_plasma_frequency_eV": 1.51, "resistivity_times_mean_free_path_along_best_axis_1e-16_ohm_m2": 60.1, "resistivity_times_mean_free_path_along_worst_axis_1e-16_ohm_m2": 67.9}, "structure": {"cell": {"a": 3.247, "b": 11.666, "c": 8.517}, "sites": [["Sc", "4c", 0, 0.0538, 0.25], ["Sc", "8f", 0, 0.3719, 0.0529], ["Rh", "4c", 0, 0.7406, 0.25], ["N", "4a", 0, 0, 0]], "relaxed_in": "r²SCAN", "starting_structure": "a calculated one from the Alexandria database"}, "ground_state": {"method": "r²SCAN", "program": "dft", "energy_above_hull_meV_per_atom": null, "magnetic_order": "antiferromagnetic"}, "notes_on_the_results": {"notes": ["The plasma frequency is 1.51 eV along c, 1.26 along b and 1.18 along a, with a root mean square of 1.32. On their own k-mesh, these sums have 0.30 states per eV and atom at the Fermi level.", "The resistivity times λ is 60.1 × 10⁻¹⁶ Ω m² along c, 62.6 along a and 67.9 along b, with a harmonic mean of 63.4.", "The remaining notes are on the crystal's structure and ground state.", "The spin density's absolute value adds up to 0.63 μB per formula unit, and the moments within atomic spheres, without their signs, to 0.05. Before it's relaxed, this state lies 1.9 meV per atom below the one without spin, and 1.9 on a finer k-mesh. DFT often gives a metal weak moments that the real one lacks, so this one's may not be real.", "The energy above the hull has no value, since the competing phases weren't searched for spins that no one atom holds, which could lower them too. The crystal's state without spin lies at least 99 meV per atom above the hull, by our list of measured and predicted phases in the same method, and perhaps much more."]}, "run_times": {"this_property": ["r²SCAN single point with band energies, 5 runs (10 atoms, 600 k-points, spin-polarised): from 5.0 min to 36 min (both of those: bands at 320 k-points) on 4 vCPUs (Intel Xeon), summing to 63 min.", "BoltzTraP2, band interpolation and Boltzmann transport, 3 runs (10 atoms, 12 bands): from 6 s (96 irreducible k-points) to 9 s (599 irreducible k-points) on 4 vCPUs (AMD EPYC), summing to 22 s.", "Together these used 4.2 vCPU-hours."]}}